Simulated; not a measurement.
{"formula": "Mn5Si3O12", "space_group": "I4_1/a", "property": "band gap", "method": {"name": "HSE06, without phonons or spin–orbit coupling", "program": "dft", "known_error": "In our tests on 44 magnetic insulators of 3d metals, HSE06 missed the measured gap, mostly an edge of absorption, by 0.7 eV on average, and was usually too wide."}, "notes": ["Excitations within a partly filled d shell can absorb light far below this gap.", "The remaining notes are on the crystal's structure and ground state.", "The measured crystal that matches it was made under high pressure, and may be only metastable at normal pressure.", "r²SCAN+U can choose the wrong magnetic order, or give one to a crystal that really has none.", "With a U, an order of the d orbitals can distort a crystal far more than it really does."], "caution": "The crystal's structure or ground state is in some doubt; see the notes after the results.", "structure": {"origin_choice": 2, "cell": {"a": 11.811, "c": 11.895}, "sites": [["Mn", "8c", 0, 0, 0], ["Mn", "8d", 0, 0, 0.5], ["Mn", "8e", 0, 0.25, 0.3722], ["Mn", "16f", 0.126, 0.0019, 0.7512], ["Si", "4a", 0, 0.25, 0.125], ["Si", "4b", 0, 0.25, 0.625], ["Si", "16f", 0.1244, 0.4956, 0.7598], ["O", "16f", 0.035, 0.0495, 0.33], ["O", "16f", 0.0362, 0.4421, 0.8535], ["O", "16f", 0.0466, 0.153, 0.0385], ["O", "16f", 0.0532, 0.3426, 0.5354], ["O", "16f", 0.1485, 0.0409, 0.5444], ["O", "16f", 0.1677, 0.4676, 0.0624]], "relaxed_in": "r²SCAN+U (U = 1.7 eV on Mn)", "starting_structure": "a measured one from the Crystallography Open Database"}, "values": {"band_gap_eV": 2.79, "gap_type": "direct", "valence_top_at": "Γ", "conduction_bottom_at": "Γ", "least_direct_gap_eV": 2.79, "sizes_of_the_largest_moments_within_atomic_spheres_μB": {"Mn": 4.41}}, "ground_state": {"method": "r²SCAN+U", "program": "dft", "energy_above_hull_meV_per_atom": 40, "band_gap_eV": 1.29, "magnetic_order": "ferromagnetic", "kind_of_order_is_decided_in_this_method": false}, "notes_on_the_results": {"notes": ["Both edges belong to the majority spin.", "The remaining notes are on the crystal's structure and ground state.", "The crystal's relaxation began in space group Ia-3d with 80 atoms in the primitive cell, and didn't keep that symmetry.", "The magnetic order is undecided, since the lowest states are too close to rank with confidence.", "The gap depends on the order: in r²SCAN+U and on the same k-points, another state, with opposed spins and no net moment, has a gap that is 0.17 eV wider."]}, "run_times": {"this_property": ["HSE06 single point with band energies (80 atoms, 4 k-points, bands at 2 k-points, spin-polarised): 1.9 min on 32 vCPUs (AMD EPYC)."]}}